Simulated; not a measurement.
{"formula": "Ba3Ga2HfO8", "space_group": "P-3m1", "property": "refractive index and optical absorption", "method": {"name": "r²SCAN by independent particles, moved to HSE06's gap, without excitons, local fields, phonons or spin–orbit coupling", "program": "dft", "known_error": "In our tests on 54 crystals with direct gaps over 1.2 eV, it missed the refractive index measured below the gap by 3% on average, while Abbe numbers were about a quarter too high, and absorption near the edge was often only half the measured."}, "notes": ["The remaining notes are on the crystal's structure and ground state.", "The gap in r²SCAN is typically 20 to 30% too narrow, by our tests."], "structure": {"cell": {"a": 5.815, "c": 7.457}, "sites": [["Ba", "1a", 0, 0, 0], ["Ba", "2d", "1/3", "2/3", 0.3344], ["Ga", "2d", "1/3", "2/3", 0.7756], ["Hf", "1b", 0, 0, 0.5], ["O", "2d", "1/3", "2/3", 0.0127], ["O", "6i", 0.1654, 0.8346, 0.667]], "relaxed_in": "r²SCAN", "starting_structure": "a calculated one from the Alexandria database"}, "values": {"refractive_index_at_long_wavelengths": 1.9, "electronic_permittivity": 3.61, "refractive_index_at_589_nm": 1.93, "refractive_index_at_589_nm_by_polarisation": {"across c": 1.91, "along c": 1.98}, "birefringence_at_long_wavelengths": 0.067, "birefringence_at_589_nm": 0.071, "abbe_number": 42, "onset_of_direct_absorption_at_1_per_μm_eV": 5.51, "onset_above_band_gap_eV": 0.09, "onset_of_direct_absorption_at_10_per_μm_eV": 6.32, "direct_absorption_at_589_nm_per_μm": 0, "efficiency_of_an_ideal_solar_cell_0.5_μm_thick_by_direct_absorption_percent": 0.0}, "ground_state": {"method": "r²SCAN", "program": "dft", "energy_above_hull_meV_per_atom": 47, "magnetic_order": "none"}, "notes_on_the_results": {"notes": ["Every transition is moved up by 0.91 eV, which makes the least direct gap 5.47 eV, as in HSE06. The band gap in HSE06 is 5.42 eV, and without phonons nothing is absorbed between the two.", "The transition across r²SCAN's least direct gap, at Γ, is allowed: its Kane energy 2|p|²/m is 2.83 eV, as a mean over polarisations (4.2 across c and 0.00 along c). That is summed over the 2 transitions within about 0.03 eV of the lowest.", "Some polarisation reaches 1 per μm at 5.49 eV, and at 6.04 eV all of them do, a spread of 0.54 eV. By axis, it is first reached at 5.49 eV across c and 6.04 eV along c.", "Up to 12 eV, the mean ε₂, smoothed by 0.1 eV, has a peak of 6.5 at 8.0 eV.", "The onsets share the error of HSE06's gap. In our tests on crystals other than halides to which it gave 4 to 6 eV, HSE06 missed 14 measured band gaps by 0.4 eV on average, nearly always too narrow, and 28 edges of absorption by as much, either way."]}, "run_times": {"this_property": ["HSE06 single point with band energies (14 atoms, 36 k-points, bands at 3 k-points): 17 s on 16 vCPUs (AMD EPYC).", "r²SCAN single point with independent-particle optics (14 atoms, 100 k-points, 131 bands, k·p interpolation between the k-points): 55 s on 4 vCPUs (AMD EPYC).", "r²SCAN single point with independent-particle optics (14 atoms, 100 k-points, 1 k-point for the optics, 49 empty bands): 19 s on 4 vCPUs (AMD EPYC).", "Together these used 9.5 vCPU-minutes."]}}